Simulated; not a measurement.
{"formula": "Li4Ca2MgSi2N6", "space_group": "C2/m", "property": "point defect", "of": {"defect": "Na on Ca's site"}, "method": {"name": "HSE06 supercell at one k-point, with the atoms held where r²SCAN left them after a search in PBEsol, and corrected for its size", "program": "VASP 6.6.1, with our DFT code for the band gap and the permittivities, and pydefect 0.10.1 for the correction", "known_error": "Only two deep acceptors' levels were checked, which were 0.06 and 0.13 eV deeper than measured; it binds localised holes less deeply than our study in r²SCAN, by up to 2 eV in the widest gaps."}, "notes": ["Charges from +1 to −1 were calculated, in a supercell of 90 atoms whose images lie 9.8 Å apart. There, at one mean-value k-point, away from Γ, VASP relaxed nine defect structures with PBEsol, and then, with r²SCAN, the best at each charge that the defect held. A relaxation stops, often at its first step in the second functional, once it is predicted to gain under 4 meV more in the first or 8 meV in the second, and that gain is counted. One that runs out of steps may have up to 50 meV left. The size correction (after Kumagai and Oba) uses a static permittivity of 10 to 31 by axis.", "Only the nearest neighbours are listed, so longer bonds may be left out.", "The remaining notes are on the crystal's structure and ground state.", "The gap in r²SCAN is typically 20 to 30% too narrow, by our tests."], "caution": "Some of these results are doubtful; see the notes after them.", "values": {"host_band_gap_eV": 4.59, "stable_charges": [0, -1], "further_charges_may_be_stable": true, "transition_levels": [{"charges": "0/-1", "above_valence_band_eV": null, "below_conduction_band_eV": null}]}, "structure": {"cell": {"a": 5.876, "b": 9.774, "c": 5.597, "beta": 94.88}, "sites": [["Li", "8j", 0.1611, 0.1711, 0.6244], ["Ca", "4g", 0, 0.3221, 0], ["Mg", "2a", 0, 0, 0], ["Si", "4i", 0.3213, 0, 0.3674], ["N", "4i", 0.378, 0, 0.6873], ["N", "8j", 0.1776, 0.1442, 0.2521]], "relaxed_in": "r²SCAN", "starting_structure": "a calculated one from the Materials Project"}, "ground_state": {"method": "r²SCAN", "program": "our DFT code", "energy_above_hull_meV_per_atom": 0, "magnetic_order": "none"}, "notes_on_the_results": {"notes": ["VASP then ran HSE06 on two of the defect's structures and on the perfect cell, with the atoms held. Those are the states that were stable in r²SCAN or might become so, and the hybrid hasn't tested any other charge. The valence-band top is the perfect cell's highest level, moved by r²SCAN's step from its k-point to the true top, and the gap of 4.6 eV is HSE06's by our DFT code.", "As the Fermi level rises through the gap, the defect's charge goes from 0 to −1. (0/−1) isn't settled: at a charge of 0, the study in r²SCAN, with self-interaction taken out, traps its hole, and the hybrid binds it less than that study does, and by under 0.6 eV if at all, on a structure from that study. It isn't known whether the defect can turn positive.", "Counting from the valence-band top, the study from r²SCAN's energies, in the same gap, has (0/−1) at 0.86 eV. That study's energy at a charge of 0 isn't plain r²SCAN's, whose self-interaction tends to spread a carrier. The trapped hole's energy is taken from its orbital, as calculated in the same structure without that carrier.", "At a charge of −1, it has 6 N at 2.48 to 2.55 Å, 4 Li at 2.65 to 2.72 Å and 2 Si at 2.92 Å, where Ca had 6 N at 2.42 to 2.53 Å, 4 Li at 2.77 to 2.80 Å and 2 Si at 2.95 Å.", "With self-interaction taken out, the study in r²SCAN traps a hole 0.86 eV from the valence-band top, at a charge of 0. Methods can differ by half an eV or more on such a carrier, even on one structure.", "These further numbers aren't settled. A state at a charge of 0 isn't counted, since a carrier is bound less than in r²SCAN with its self-interaction taken out. If it is counted, then by HSE06's own states, at 0 and −1, (0/−1) lies 0.53 eV above the valence-band top.", "No starting structure put a second hole into the first one's distortion, so a state with two may lie lower than any here, which would deepen its level or add one.", "HSE06 often makes so wide a gap too narrow, by a few tenths of an eV or, in the widest, by over 2 eV, so levels may lie further from one edge or both than is given, and one just inside the true gap may be missed."]}, "run_times": {"this_property": ["Our DFT code, r²SCAN single point (15 atoms, 60 k-points): 8 s on 4 vCPUs (AMD EPYC).", "Our DFT code, HSE06 single point with band energies (15 atoms, 36 k-points, bands at 5 k-points): 34 s on 16 vCPUs (AMD EPYC).", "Our DFT code, r²SCAN single point with band energies (15 atoms, 126 k-points, bands at 4 k-points): 12 s on 4 vCPUs (AMD EPYC).", "Our DFT code, r²SCAN DFPT Γ-point phonons, permittivity and Born charges with their ground state (15 atoms, 60 k-points, further k-points of its own for the field's response): 26 s on 16 vCPUs (AMD EPYC).", "Our DFT code, r²SCAN DFPT Γ-point phonons with their ground state (15 atoms, 240 k-points): 39 s on 16 vCPUs (AMD EPYC).", "pydefect, finite-size charge corrections, 14 runs: 2 to 5 s each on 4 vCPUs, summing to 33 s.", "Its runs, timed or not, include those on the perfect crystal, and the semilocal search for the defect's structures."]}}